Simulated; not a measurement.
{"material": "amorphous SiO₂/largely crystalline HfO₂ with an oxide layer of 75% Ga and 25% Ba", "family": "dipole layers between amorphous silica and largely crystalline hafnia", "design": {"dopant": "Ga", "codopant": "Ba", "share": 25}, "added_cations_1e14_per_cm2": {"Ba": 1.81, "Ga": 5.44}, "method": "Learned potentials made this structure. NEP89 quenched the two films, and PET-MAD relaxed them, and then, with every mass set to 25 u, melted the middle of the stack at 5000 K, held it at 3200 K for 4.5 ps, cooled it to 1400 K in 9 ps and then to 100 K, and relaxed it. r²SCAN at 500 eV (PAW, Γ point, dipole correction) then relaxed it for up to 12 steps, towards 0.12 eV/Å. Atoms tagged 0 stayed where the potentials put them, and those tagged 2 moved as one body. The undoped stacks' and crystalline oxides' values were calculated beforehand in the DFT code, with the same PAW files. A threshold shift is the vacuum step of a blank, which is the same stack with a layer of HfO₂, less this stack's.", "check_against_measurements": "This method missed its check: for six elements, differences between mean shifts were 0.32 V off, where 0.25 was allowed and predicting no change gives 0.44. That supports a large change's direction, and not its size. The other quantities are unchecked. No measured shift was compared for Ba. No measured shift was compared for Ga.", "limits": "There is no silicon channel, gate metal or fixed charge, and the layer was put at the interface by hand. The potentials have no explicit long-range electrostatics. PET-MAD's energies favour large dipoles more than r²SCAN's do, so it probably exaggerates differences between layers. The slab's free faces can set its gap. The melt's height is fixed by an assumed volume for each oxide, which the added thickness mostly repeats.", "note": "This is one small glass. Its step scatters from glass to glass by 0.6 to 1.2 V, depending on the layer, so only the mean of many is a prediction. A state's shares are as the DFT code divides it among the atoms, and another division would give other shares.", "zero_of_the_shifts": "The blank only adds HfO₂ to HfO₂, which should shift nothing, yet its vacuum step lies 0.26 ± 0.05 V from that of the stack with no layer, for an unknown cause. So the zero of these shifts is unsure by about that much, and those from the blank were mostly more negative than the measured ones.", "threshold_shift_of_all_cells_V": {"mean": -0.39, "standard_error": 0.079, "cells": 128, "mean_from_the_stack_with_no_layer": -0.126}, "r2SCAN": {"vacuum_step_hafnia_less_silica_eV": -2.097, "slab_gap_eV": 4.004, "highest_filled_state_shares": {"Si": 0.0, "O": 0.95, "Hf": 0.02, "Ga": 0.03, "Ba": 0.0}, "lowest_empty_state_shares": {"Si": 0.0, "O": 0.41, "Hf": 0.54, "Ga": 0.04, "Ba": 0.01}, "threshold_shift_V": 0.302, "largest_force_left_eV_per_angstrom": 0.077, "dopants": {"Ba": {"effective_coordination_number": 5.86, "oxygen_bond_angstrom": 2.806, "share_of_its_oxygens_on_Si": 0.33, "share_of_its_oxygens_on_Hf": 0.75}, "Ga": {"effective_coordination_number": 4.14, "oxygen_bond_angstrom": 1.869, "share_of_its_oxygens_on_Si": 0.33, "share_of_its_oxygens_on_Hf": 0.67}}, "Si_O_Si_bridges": 43, "oxygens_on_one_Si": 10, "O_O_bonds": 0}, "structure_from_the_learned_potentials": {"cell_angstrom": [10.5, 10.5, 29.0], "elements": "Si O O Si O O Si O O O O O O O O O O O Si Si O Si O O O O Si Si O O Si O O Si Si O Si O Si Si O O O O Si Si O O O O O O O Si Si O O O Si Si Si O O Si O O O Si O O O Si O O O O Hf O O O O Hf O O O O Hf O O O O O O Hf O Hf O O Hf O O O O Hf Hf Hf Hf Hf O Hf Hf Hf Hf O Hf Hf Hf O Hf O O O O Hf O Hf O O O O O O O O O O Hf O O Hf O Hf O O Ga Ga O O O Ga O Ga Ga O Ba O Ga O O Ba O O O", "tags": "0010011010001101100100001001101110110010011110000110110111001001011101011112112111121122221212222122122211212111212211221112211122121222112221121111111111111111111", "positions_angstrom": [[9.808, 4.388, 6.156], [6.827, 3.411, 7.95], [9.638, 6.163, 11.924], [0.954, 9.727, 6.603], [6.502, 7.398, 5.607], [4.976, 6.778, 9.989], [3.036, 4.541, 9.408], [2.878, 5.903, 8.512], [8.781, 7.582, 9.918], [0.759, 0.532, 5.617], [5.803, 4.938, 6.159], [9.678, 7.114, 7.611], [5.714, 5.611, 12.288], [5.321, 9.876, 11.004], [9.866, 4.404, 7.77], [2.976, 8.321, 9.443], [0.236, 1.725, 11.512], [4.779, 7.23, 7.444], [6.358, 0.833, 6.591], [10.24, 0.31, 10.872], [8.28, 4.0, 5.761], [10.03, 7.358, 6.048], [0.396, 3.266, 5.663], [7.738, 0.859, 7.49], [6.312, 3.813, 10.606], [0.888, 8.255, 5.922], [6.811, 3.658, 6.353], [10.167, 7.01, 10.626], [0.955, 10.169, 10.007], [4.859, 0.7, 7.307], [0.11, 4.454, 9.194], [3.914, 7.365, 12.413], [4.171, 1.75, 11.541], [3.263, 0.778, 7.742], [5.808, 3.145, 9.202], [3.396, 5.021, 10.957], [3.914, 7.117, 8.787], [10.159, 9.804, 7.625], [5.877, 3.209, 15.046], [6.037, 6.415, 6.802], [4.265, 3.652, 8.768], [0.152, 3.965, 12.836], [5.868, 1.573, 9.563], [1.597, 3.773, 9.294], [4.458, 6.203, 11.429], [0.844, 1.93, 6.468], [7.196, 6.24, 7.961], [6.655, 10.052, 5.61], [10.175, 5.834, 5.481], [1.954, 1.928, 13.506], [0.366, 5.983, 9.61], [2.39, 1.992, 7.031], [0.887, 7.926, 11.089], [4.729, 0.759, 10.391], [7.415, 8.677, 6.004], [9.777, 9.917, 12.159], [9.578, 3.937, 10.362], [3.441, 0.666, 9.344], [9.21, 0.554, 8.137], [8.287, 7.394, 8.379], [0.511, 2.372, 12.975], [6.299, 2.237, 5.746], [8.869, 8.301, 5.36], [1.984, 9.024, 10.555], [10.222, 1.77, 7.668], [8.033, 4.259, 12.555], [4.706, 2.222, 15.547], [6.436, 4.171, 12.17], [7.6, 8.695, 7.647], [9.072, 0.529, 9.757], [2.43, 9.941, 7.271], [9.48, 4.547, 11.86], [9.688, 3.44, 16.718], [6.039, 9.656, 16.26], [7.769, 5.816, 17.79], [6.232, 9.001, 23.629], [6.174, 4.517, 18.039], [2.595, 7.908, 19.595], [2.733, 9.004, 23.631], [4.642, 3.232, 18.596], [9.816, 7.896, 19.334], [4.459, 0.247, 15.705], [2.37, 2.568, 19.172], [4.478, 6.598, 21.626], [1.025, 7.927, 17.501], [6.08, 8.204, 13.868], [4.476, 2.6, 23.203], [9.73, 6.562, 23.588], [0.98, 9.323, 21.817], [2.73, 3.749, 23.64], [7.872, 8.636, 18.106], [6.228, 1.308, 23.573], [9.947, 2.605, 19.381], [2.73, 10.438, 22.097], [0.972, 1.353, 21.618], [6.232, 10.439, 22.1], [4.476, 1.348, 21.617], [2.812, 5.425, 20.067], [9.731, 10.442, 22.103], [9.732, 9.006, 23.635], [7.327, 3.042, 18.656], [4.481, 9.321, 21.812], [7.98, 1.352, 21.621], [4.482, 7.854, 23.207], [8.174, 1.478, 19.459], [8.967, 1.701, 15.953], [0.978, 2.6, 23.208], [0.896, 1.198, 19.544], [6.225, 3.749, 23.63], [0.947, 6.728, 19.351], [8.005, 6.966, 19.435], [2.545, 9.268, 18.01], [7.983, 7.855, 23.208], [6.173, 8.004, 19.82], [6.228, 5.189, 22.106], [2.729, 5.19, 22.113], [4.416, 6.853, 19.529], [2.697, 9.703, 11.836], [0.981, 7.857, 23.212], [9.728, 1.31, 23.578], [6.135, 5.456, 19.888], [4.33, 0.346, 17.887], [8.752, 8.117, 15.695], [9.73, 5.192, 22.114], [7.983, 6.601, 21.625], [9.747, 9.122, 17.279], [9.674, 5.395, 19.825], [6.233, 0.455, 19.781], [7.981, 4.075, 21.82], [7.984, 9.323, 21.815], [5.848, 4.656, 15.854], [2.73, 6.562, 23.584], [10.173, 10.379, 15.658], [2.726, 1.307, 23.568], [0.979, 4.076, 21.825], [6.233, 6.559, 23.578], [6.073, 9.424, 18.344], [0.893, 10.477, 17.982], [4.476, 4.072, 21.815], [7.978, 2.603, 23.207], [9.728, 3.752, 23.64], [4.232, 1.533, 19.486], [2.726, 0.12, 19.945], [0.976, 6.603, 21.63], [3.102, 0.831, 12.644], [9.586, 10.418, 13.868], [5.81, 3.344, 13.417], [9.889, 1.836, 14.028], [1.202, 5.038, 18.093], [4.905, 8.983, 12.557], [3.014, 9.444, 16.058], [10.054, 4.148, 18.399], [2.94, 4.28, 18.608], [4.23, 5.606, 17.889], [4.266, 6.993, 15.401], [7.344, 2.678, 15.47], [7.287, 9.037, 14.959], [9.684, 0.164, 20.063], [4.302, 10.374, 13.748], [8.612, 5.519, 15.286], [4.481, 8.227, 17.966], [7.877, 0.185, 14.465], [8.529, 0.611, 17.63]]}, "structure_after_r2SCAN": {"cell_angstrom": [10.5, 10.5, 29.0], "elements": "Si O O Si O O Si O O O O O O O O O O O Si Si O Si O O O O Si Si O O Si O O Si Si O Si O Si Si O O O O Si Si O O O O O O O Si Si O O O Si Si Si O O Si O O O Si O O O Si O O O O Hf O O O O Hf O O O O Hf O O O O O O Hf O Hf O O Hf O O O O Hf Hf Hf Hf Hf O Hf Hf Hf Hf O Hf Hf Hf O Hf O O O O Hf O Hf O O O O O O O O O O Hf O O Hf O Hf O O Ga Ga O O O Ga O Ga Ga O Ba O Ga O O Ba O O O", "tags": "0010011010001101100100001001101110110010011110000110110111001001011101011112112111121122221212222122122211212111212211221112211122121222112221121111111111111111111", "positions_angstrom": [[9.808, 4.388, 6.156], [6.827, 3.411, 7.95], [9.6, 6.1, 11.921], [0.954, 9.727, 6.603], [6.502, 7.398, 5.607], [4.955, 6.739, 9.992], [3.012, 4.518, 9.372], [2.878, 5.903, 8.512], [8.773, 7.562, 9.923], [0.759, 0.532, 5.617], [5.803, 4.938, 6.159], [9.678, 7.114, 7.611], [5.605, 5.572, 12.308], [5.251, 9.869, 10.924], [9.866, 4.404, 7.77], [2.965, 8.31, 9.421], [0.227, 1.621, 11.472], [4.779, 7.23, 7.444], [6.358, 0.833, 6.591], [10.199, 0.225, 10.823], [8.28, 4.0, 5.761], [10.03, 7.358, 6.048], [0.396, 3.266, 5.663], [7.738, 0.859, 7.49], [6.293, 3.884, 10.532], [0.888, 8.255, 5.922], [6.811, 3.658, 6.353], [10.14, 6.965, 10.635], [0.908, 10.083, 9.957], [4.859, 0.7, 7.307], [0.093, 4.418, 9.192], [3.717, 7.301, 12.301], [4.087, 1.762, 11.499], [3.263, 0.778, 7.742], [5.794, 3.149, 9.175], [3.347, 4.953, 10.933], [3.914, 7.117, 8.787], [10.159, 9.804, 7.625], [5.575, 3.077, 14.847], [6.037, 6.415, 6.802], [4.265, 3.652, 8.768], [0.04, 3.861, 12.837], [5.849, 1.591, 9.576], [1.581, 3.743, 9.26], [4.378, 6.147, 11.398], [0.844, 1.93, 6.468], [7.196, 6.24, 7.961], [6.655, 10.052, 5.61], [10.175, 5.834, 5.481], [1.826, 1.852, 13.52], [0.345, 5.94, 9.626], [2.39, 1.992, 7.031], [0.88, 7.856, 11.103], [4.686, 0.776, 10.365], [7.415, 8.677, 6.004], [9.706, 9.79, 12.054], [9.551, 3.887, 10.349], [3.396, 0.692, 9.334], [9.21, 0.554, 8.137], [8.287, 7.394, 8.379], [0.382, 2.26, 12.952], [6.299, 2.237, 5.746], [8.869, 8.301, 5.36], [1.938, 8.959, 10.521], [10.222, 1.77, 7.668], [7.941, 4.227, 12.519], [4.355, 2.152, 15.349], [6.346, 4.147, 12.106], [7.6, 8.695, 7.647], [9.03, 0.507, 9.74], [2.43, 9.941, 7.271], [9.408, 4.488, 11.842], [9.318, 3.268, 16.521], [5.663, 9.596, 16.054], [7.302, 5.653, 17.567], [5.743, 8.823, 23.367], [5.723, 4.332, 17.793], [2.147, 7.736, 19.336], [2.244, 8.826, 23.369], [4.194, 3.084, 18.456], [9.358, 7.71, 19.072], [4.059, 0.17, 15.549], [1.888, 2.375, 18.804], [3.989, 6.421, 21.364], [0.586, 7.742, 17.251], [5.819, 8.108, 13.68], [3.988, 2.423, 22.941], [9.241, 6.384, 23.326], [0.491, 9.145, 21.555], [2.241, 3.571, 23.378], [7.394, 8.465, 17.908], [5.739, 1.13, 23.311], [9.464, 2.436, 19.187], [2.242, 10.26, 21.835], [0.483, 1.175, 21.356], [5.743, 10.261, 21.838], [3.987, 1.17, 21.355], [2.336, 5.234, 19.803], [9.242, 10.265, 21.841], [9.243, 8.828, 23.373], [6.867, 2.85, 18.377], [3.992, 9.143, 21.55], [7.492, 1.174, 21.359], [3.993, 7.677, 22.945], [7.705, 1.297, 19.206], [8.629, 1.529, 15.748], [0.489, 2.423, 22.946], [0.432, 1.028, 19.294], [5.736, 3.572, 23.368], [0.498, 6.556, 19.094], [7.519, 6.801, 19.198], [2.094, 9.079, 17.714], [7.494, 7.677, 22.946], [5.674, 7.832, 19.595], [5.739, 5.011, 21.844], [2.24, 5.012, 21.851], [3.946, 6.666, 19.258], [2.65, 9.673, 11.784], [0.492, 7.679, 22.95], [9.239, 1.132, 23.316], [5.672, 5.285, 19.632], [3.879, 0.168, 17.679], [8.352, 8.0, 15.535], [9.241, 5.014, 21.852], [7.494, 6.423, 21.363], [9.3, 8.962, 17.12], [9.208, 5.221, 19.59], [5.76, 0.285, 19.541], [7.492, 3.897, 21.558], [7.495, 9.146, 21.553], [5.524, 4.531, 15.626], [2.242, 6.384, 23.322], [9.854, 10.197, 15.508], [2.237, 1.13, 23.306], [0.49, 3.898, 21.563], [5.744, 6.381, 23.316], [5.597, 9.242, 18.118], [0.458, 10.288, 17.763], [3.987, 3.894, 21.553], [7.489, 2.425, 22.945], [9.239, 3.574, 23.378], [3.761, 1.358, 19.253], [2.248, -0.034, 19.706], [0.487, 6.426, 21.368], [2.988, 0.844, 12.559], [9.366, 10.26, 13.73], [5.656, 3.22, 13.227], [9.699, 1.688, 13.904], [0.735, 4.876, 17.854], [4.691, 8.952, 12.408], [2.607, 9.33, 15.787], [9.61, 3.966, 18.199], [2.478, 4.103, 18.325], [3.766, 5.409, 17.616], [3.929, 6.834, 15.088], [7.0, 2.504, 15.321], [6.948, 8.983, 14.778], [9.214, -0.026, 19.798], [4.194, 10.35, 13.623], [8.288, 5.41, 15.144], [4.033, 8.033, 17.678], [7.624, 0.08, 14.23], [8.121, 0.436, 17.396]]}, "run_times": ["melt and quench of 2 cells with the learned potential PET-MAD, 64 runs (163 atoms): 2,168 to 7,586 s each on 4 vCPUs (AMD EPYC, Intel Xeon).", "r²SCAN relaxation, 128 runs (163 atoms): 116 to 710 s each on 16 vCPUs (AMD EPYC, Intel Xeon).", "HSE06 single point, 4 runs (163 atoms): 454 to 679 s each on 16 vCPUs (AMD EPYC)."]}